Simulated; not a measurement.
{"formula": "VN", "space_group": "I4/mmm", "property": "the elastic constants, and the bulk, shear and Young's moduli, in a hybrid", "method": {"name": "small strains in a hybrid, starting from the crystal as relaxed in r²SCANh", "program": "dft", "run_in": "r²SCANh", "as_run": ["The DFT code strained the relaxed crystal in r²SCANh. Its stresses aren't corrected for its coarse k-mesh, since r²SCAN may not hold this insulator's state."], "by_quantity": ["elastic constant C₁₁, elastic constant C₁₂, elastic constant C₁₃, elastic constant C₃₃, elastic constant C₄₄, elastic constant C₆₆: r²SCANh; in the listed cell's axes, as a mean over any domains of the calculated I4/mmm structure"], "in_general": "The crystal is strained slightly along each independent direction, in the hybrid that relaxed it and its own magnetic order. Each cell's atoms are relaxed on a coarse k-mesh, and r²SCAN's change of stress on a fine one corrects for that, except in a magnetic or correlated insulator, or where a strain nearly closes r²SCAN's gap. The moduli are Hill's means at 0 K. The DFT code relaxes the crystal and each strained cell's atoms, and gives the stresses. Our own scripts combine them and fit the constants."}, "notes": ["The DFT code strained the relaxed crystal in r²SCANh. Its stresses aren't corrected for its coarse k-mesh, since r²SCAN may not hold this insulator's state."], "values": {"bulk_modulus_in_GPa": 270, "shear_modulus_in_GPa": 180, "Young's_modulus_in_GPa": 442}, "structure": {"cell": {"a": 3.001, "c": 4.055}, "sites": [["V", "2a", 0, 0, 0], ["N", "2b", 0, 0, 0.5]], "relaxed_in": "r²SCANh", "starting_structure": "a measured one from the Crystallography Open Database"}, "notes_on_the_results": {"notes": ["Elastic constants in GPa (atoms relaxed under strains of about 1%, x along a and y in the plane of a and b): C₁₁ = 445, C₁₂ = 226, C₁₃ = 94.3, C₃₃ = 725, C₄₄ = 146, C₆₆ = 275.", "A polycrystal, by Hill's mean: bulk modulus 270 GPa, shear modulus 180 GPa, Young's modulus 442 GPa, Poisson's ratio 0.23."]}, "run_times": {"this_calculation": ["r²SCANh relaxation in a fixed cell for the elastic constants, 5 runs (8 atoms, 147 k-points, spin-polarised): from 2.4 min (4 steps) to 2.9 h (8 steps) on 16 vCPUs (AMD EPYC), summing to 3.5 h."]}}